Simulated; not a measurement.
{"formula": "MnSbTe", "space_group": "P3m1", "property": "orbital make-up of the electronic states", "method": {"name": "r²SCAN+rVV10, with Löwdin's projections of the states", "program": "our DFT code", "known_error": "In our tests on 61 crystals, our DFT code and VASP agreed within 0.05 eV on a centre and 1 point on a share nine times in ten, but another choice of orbitals often changes a share by 10 to 60% of itself, and typically moves a centre by 0.1 eV, or by 0.3 for an early metal's d and 0.7 for a metal's p."}, "notes": ["Our DFT code projects the states on free atoms' orbitals, made orthogonal by Löwdin's method, and our own script averages over energy, so counts and shares are approximate.", "A shell's centre is the mean energy of the middle 80% of its filled states, over all its element's atoms, and its marks are the means around their 10% and 90% points. Its count includes its share of the bonds, so a formally empty shell has one too.", "Energies are from the Fermi level, and states are counted down to −12 eV, or −17 for Sb 5s, Sb 5p, Te 5s and Te 5p. A shell may have gaps between its marks, so its centre is a mean and needn't be a level. Weight in a distant band can pull a mark far out, and the centre too.", "Densities of states are of both spins, and are converged to about 5%, except beside narrow peaks and in dips. Those at the Fermi level are averaged over about 0.1 eV, so beside a steep edge they take in its tail.", "The rest of the states lies in shells that aren't named, such as most elements' outer s, or in no orbital, as between the atoms. Most metals' empty p shells aren't projected on, so their neighbours' counts and shares take in part of that weight.", "These states are calculated without spin–orbit coupling, which would split Sb 5p and Te 5p.", "The remaining notes are on the crystal's structure and ground state.", "r²SCAN+rVV10 can give a metal moments that are too large, or that the real one lacks, and can choose the wrong order.", "r²SCAN's large moments on Mn made several metals' volumes over 5% too large in our tests."], "structure": {"cell": {"a": 3.956, "c": 5.545}, "sites": [["Mn", "1a", 0, 0, 0], ["Sb", "1b", "1/3", "2/3", 0.2626], ["Te", "1c", "2/3", "1/3", 0.7428]], "relaxed_in": "r²SCAN+rVV10", "starting_structure": "a calculated one from the Alexandria database"}, "values": {"filled_shells": {"Mn 3d": {"electrons_per_atom": 5.6, "centre_eV": -3.02, "lower_mark_eV": -4.3, "upper_mark_eV": -1.3}, "Sb 5s": {"electrons_per_atom": 1.8, "centre_eV": -8.92, "lower_mark_eV": -10.2, "upper_mark_eV": -4.6}, "Sb 5p": {"electrons_per_atom": 3.4, "centre_eV": -2.43, "lower_mark_eV": -5.3, "upper_mark_eV": -0.5}, "Te 5s": {"electrons_per_atom": 1.9, "centre_eV": -11.48, "lower_mark_eV": -12.4, "upper_mark_eV": -7.3}, "Te 5p": {"electrons_per_atom": 4.4, "centre_eV": -3.11, "lower_mark_eV": -5.2, "upper_mark_eV": -0.9}}, "states_at_the_fermi_level_per_eV_per_atom": 0.42, "mean_states_per_eV_per_atom_in_ranges_from_the_fermi_level": {"−1.5 to 0 eV": 0.64, "−0.3 to 0 eV": 0.48, "0 to 0.3 eV": 0.41, "0 to 1.5 eV": 0.53}, "shares_at_the_fermi_level_percent": {"Sb 5p": 39, "Te 5p": 34, "Mn 3d": 19, "Sb 5s": 2, "Te 5s": 1, "the rest": 5}, "states_at_the_fermi_level_per_eV_per_atom_of_its_element": {"Mn 3d": 0.24, "Sb 5s": 0.027, "Sb 5p": 0.49, "Te 5s": 0.011, "Te 5p": 0.43}}, "ground_state": {"method": "r²SCAN+rVV10", "program": "our DFT code", "energy_above_hull_meV_per_atom": 198, "magnetic_order": "antiferromagnetic"}, "notes_on_the_results": {"notes": ["Within 1.5 eV of the Fermi level the density of states, per eV and atom and averaged over about 0.1 eV, is highest (1.51) at +1.30 eV. Within 1.5 eV of the Fermi level it is lowest (0.13) at +0.95 eV.", "The remaining notes are on the crystal's structure and ground state.", "Another structure of this formula, one built by analogy with a form of FeSbTe, in space group P2_1/c, lies 75 meV per atom below the crystal."]}, "run_times": {"this_property": ["Our DFT code, r²SCAN+rVV10 single point with density of states (6 atoms, 400 k-points, 2,166-point k-mesh for the density of states, spin-polarised): 47 s on 16 vCPUs (Intel Xeon)."]}}